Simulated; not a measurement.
{"fragment": "Ni(CO)2", "formula": "NiC2O2", "face": "Ni(111)", "about": "Part of a network of reactions for the thermal atomic layer deposition of Ni on itself. The slab was cut from the crystal at rev-vdW-DF2's lattice (a = 3.497 Å), and is 6.1 Å thick, with its lowest 50% of atoms held. It's a magnet in rev-vdW-DF2, with up to 0.7 μB on an atom, and the learned potentials that proposed its structures take no spin. In rev-vdW-DF2's tests of this slab with Cl, CO and an adatom, a finer k-mesh than the energies' moved an energy of adsorption by up to 0.01 eV (0.8%), a wider cell (where the site was the same) by 0.007 eV (0.4%), and more held layers by 0.01 eV (0.6%), where the percentages are of those energies' mean size. r²SCAN+rVV10 makes the clean slab a stronger magnet than rev-vdW-DF2 does (0.81 μB an atom against 0.65), and can stand apart on it: counted from CH₄ and H₂, it puts a C atom 0.48 eV higher, against at most 0.13 on the pure metals without spin.", "method": "Plane-wave PAW DFT. rev-vdW-DF2 made the structures and vibrations, from starts that learned potentials proposed, and r²SCAN+rVV10, optB88-vdW and RPBE are single points on those structures. optB88-vdW is close kin to rev-vdW-DF2, so their agreement shows little, and RPBE has no dispersion, so it binds large fragments too weakly. A star marks what is adsorbed. Each fragment is alone in its cell on a clean face, where a film that grows is crowded and rough. Energies are electronic, with no zero-point energy unless they say so. The slab is Ni64, with its lowest 32 atoms held, in a cell of 0.85 nm² by 22.5 Å, with a dipole correction. Its k-mesh is 2×2 shifted for structures and 3×3 shifted for energies, which are extrapolated from a Gaussian smearing of 0.2 eV. Each energy had a search for lower electronic states. rev-vdW-DF2's also tested for a magnet, and the other methods have spin only where it found one. Free molecules and solids were relaxed in rev-vdW-DF2 too, in cells and meshes of their own, and each method has one cutoff for them and the slab. Atoms count as bonded within 1.22 times the sum of their covalent radii plus 0.1 Å, and hollows of different stacking aren't told apart. Wavenumbers are with the slab held still, so by the reduced mass the stretch of a bond to one of its atoms is too low, by up to about half where that atom is much the lighter.", "search": "The learned potential PET-MAD relaxed 112 starts, which were made by docking it at random sites. It then tried 96 changes to the lowest. Another learned potential relaxed 144 more starts. DFT relaxed 5 of the proposed structures.", "known_errors": ["Against 9 binding energies of H, O and small molecules on Ru, Rh and Ir, derived from measurements, the mean absolute error was 0.33 eV (29% of the mean size) in rev-vdW-DF2, 0.49 (43%) in r²SCAN+rVV10, 0.33 (29%) in optB88-vdW and 0.29 (25%) in RPBE. In rev-vdW-DF2, all of them were too strong. RPBE's error is mostly that of NH₃ and two alkanes, which it binds too weakly or not at all. In rev-vdW-DF2, 7 differences between them of over 0.2 eV (0.61 on average) were 25% off, and 100% had the right sign. So rev-vdW-DF2 missed our pass mark (0.2 eV and 25%, with differences under 50% off and 85% right in sign). Trends between faces are barely tested. No measured case had a halogen, a precursor or a large ligand, or was on Mo or a compound.", "In all 26 whole reactions that were checked against tabulated enthalpies (of metal halides, carbonyls and RuO₄), all four methods put the way from the gaseous precursor to the film too far uphill, by a mean 1.6 to 1.9 eV a molecule (47% to 57% of the mean size). Their spread doesn't show this error, and how it's shared among the steps is unknown.", "A random 75 early fragments were searched again, about three times as hard and from another seed. In rev-vdW-DF2 that found a state over 0.1 eV lower (3% of a mean formation energy) in 6 of them, by at most 0.8 eV. The larger ones among them had had about 50 to 65 starts on PET-MAD, where later ones have 112."], "formation_energy_eV": {"reaction": "Ni(solid) + 2 CH4(g) + 2 H2O(g) → Ni(CO)2* + 6 H2(g)", "rev-vdW-DF2": 2.58, "r²SCAN+rVV10": 3.13, "optB88-vdW": 2.53, "RPBE": 3.66, "range": "1.13 eV, 38% of their mean size (0.60 eV without RPBE)", "signs": "agree"}, "in_rev-vdW-DF2": {"bonded": "Ni to 3 Ni; C to 3 Ni (×2)", "bonds_to_the_slab_Å": {"Ni1–Ni(s)": [2.33, 2.35, 2.69], "C2–Ni(s)": [1.93, 1.96, 1.99], "C4–Ni(s)": [1.91, 1.97, 2.04]}, "own_bonds_Å": {"Ni1–C2": 1.98, "Ni1–O3": 2.06, "C2–O3": 1.24, "Ni1–C4": 1.95, "Ni1–O5": 2.07, "C4–O5": 1.24}, "bader_charge_e": -0.69, "bader_charges_e": {"Ni1": 0.51, "C2": 0.43, "O3": -1.03, "C4": 0.43, "O5": -1.03}, "work_function_eV": {"clean": 5.33, "with_it": 5.72}, "d_band_centre_of_the_bonded_atoms_when_clean_eV": -1.46, "moment_of_the_cell_μB": {"clean": 41.45, "with_it": 39.47}, "largest_move_of_a_slab_atom_Å": 0.12, "wavenumbers_cm-1": "44 125 134 139 201 240 266 304 318 326 345 400 441 1497 1514", "poses_and_their_eV_above_it_on_the_structures_mesh": [["Ni to 3 Ni; C to 3 Ni (×2)", 0.0], ["Ni to 3 Ni; C to 3 Ni (×2)", 0.02], ["Ni to 3 Ni; C to 1 Ni; C to 3 Ni", 0.04], ["Ni to 3 Ni; C to 3 Ni (×2)", 0.05]], "structure_Å": "Ni1 0.00 0.00 1.89; C2 1.89 0.34 1.41; O3 1.88 0.39 2.64; C4 -1.82 -0.49 1.42; O5 -1.85 -0.56 2.65; Ni(s) -0.58 -1.23 -0.02; Ni(s) -1.77 0.99 0.11; Ni(s) 0.74 1.08 -0.04; Ni(s) 1.91 -1.14 0.12; Ni(s) 3.17 0.99 0.11; Ni(s) -3.03 -1.15 0.09"}, "run_times": ["a search for a fragment's poses with the learned potential PET-MAD (69 atoms): 562 s on 16 vCPUs (AMD EPYC).", "relaxations with a learned potential, and not DFT (69 atoms): 24 s on one shared H100.", "rev-vdW-DF2 relaxation of a slab, 6 runs (64 to 69 atoms): 78 to 476 s each on 16 vCPUs (AMD EPYC, Intel Xeon).", "rev-vdW-DF2 single point on a slab, with a search for lower electronic states, 3 runs (64 to 69 atoms): 145 to 244 s each on 16 vCPUs (AMD EPYC, Intel Xeon).", "r²SCAN+rVV10 single point on a slab, with a search for lower electronic states, 2 runs (64 to 69 atoms): 425 to 550 s each on 16 vCPUs (AMD EPYC, Intel Xeon).", "optB88-vdW single point on a slab, with a search for lower electronic states, 2 runs (64 to 69 atoms): 158 to 178 s each on 16 vCPUs (AMD EPYC).", "RPBE single point on a slab, with a search for lower electronic states, 2 runs (64 to 69 atoms): 316 to 373 s each on 16 vCPUs (AMD EPYC, Intel Xeon).", "rev-vdW-DF2 force constants of an adsorbate by finite differences in the DFT code (69 atoms): 1,300 s on 16 vCPUs (Intel Xeon)."]}